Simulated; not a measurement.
{"formula": "RaU2O7", "space_group": "I4_1/amd", "property": "refractive index and optical absorption", "method": {"name": "r²SCAN with spin–orbit coupling, by independent particles, with the shift that would give HSE06's gap without the coupling, and without excitons, local fields or phonons", "program": "dft", "known_error": "In our tests it missed 15 measured gaps of compounds of Tl, Pb or Bi by 0.4 eV on average, mostly too low, and eight refractive indices were 4% too high."}, "notes": ["Each transition is smeared by 0.1 eV, which limits how well an onset is placed.", "The remaining notes are on the crystal's structure and ground state.", "Nearly all the compounds of Ra from which the hull is built are copies of like elements' compounds, so a missing competing phase is likelier than usual.", "Where empty 5f levels set the gap, that in r²SCAN can be far narrower than a hybrid functional's, and we haven't tested it against measurement.", "With spin–orbit coupling a gap in r²SCAN is usually too narrow, so it needn't be nearer the real one than the gap without."], "caution": "Some of these results are doubtful; see the notes after them.", "structure": {"origin_choice": 2, "cell": {"a": 7.221, "c": 12.074}, "sites": [["Ra", "4a", 0, 0.75, 0.125], ["U", "8d", 0, 0, 0.5], ["O", "4b", 0, 0.25, 0.375], ["O", "8e", 0, 0.25, 0.155], ["O", "16f", 0.2414, 0, 0]], "relaxed_in": "r²SCAN", "starting_structure": "a guess, made by putting other elements into another crystal's structure, with its cell estimated from like compounds, by learned potentials and a fit to DFT's volumes"}, "values": {"refractive_index_at_long_wavelengths": 2.03, "electronic_permittivity": 4.12, "refractive_index_at_589_nm": 2.08, "refractive_index_at_589_nm_by_polarisation": {"across c": 2.17, "along c": 1.9}, "birefringence_at_long_wavelengths": 0.249, "birefringence_at_589_nm": 0.267, "abbe_number": 27, "onset_of_direct_absorption_at_1_per_μm_eV": 3.81, "onset_above_band_gap_eV": 0.16, "onset_of_direct_absorption_at_10_per_μm_eV": 4.2, "direct_absorption_at_589_nm_per_μm": 0, "efficiency_of_an_ideal_solar_cell_0.5_μm_thick_by_direct_absorption_percent": 0.3}, "ground_state": {"method": "r²SCAN", "program": "dft", "energy_above_hull_meV_per_atom": 0, "magnetic_order": "none"}, "notes_on_the_results": {"notes": ["Every transition is moved up by 1.66 eV, which without the coupling would make the least direct gap 4.08 eV, as in HSE06. The coupling narrows r²SCAN's least direct gap by 0.43 eV, to 1.99 eV, which the shift makes 3.65 eV. It narrows r²SCAN's band gap by 0.41 eV, and the same change turns the 4.06 eV in HSE06 into 3.65 eV.", "The polarisations' onsets lie close together: their spread, from where one reaches 1 per μm to where all do, is 0.02 eV.", "Up to 11 eV, the mean ε₂, smoothed by 0.1 eV, has peaks of 3.0 at 6.0 eV, 3.2 at 8.1 eV and 5.0 at 10.6 eV.", "Without the coupling, by the same functional and shift, absorption would reach 1 per μm at 4.25 eV, which is 0.19 eV above its band gap of 4.06 eV; the index at 589 nm would be 2.09; the Abbe number would be 28.3; a film's efficiency would be 0.0%.", "With an empty 5f shell, the real absorption can begin far under HSE06's gap. UO₃'s begins about 1 eV under it (Wei et al., Chem. Sci. 16, 6744, 2025), and uranyl salts absorb from 2.5 eV (Skrodzki et al., Sci. Rep. 8, 11629, 2018), though our HSE06 gives UO₂F₂ a gap of 5.0 eV. r²SCAN misplaces the f levels of uranium, so the transitions from or to them are unreliable."]}, "run_times": {"this_property": ["r²SCAN single point (20 atoms, 32 k-points): 28 s on 4 vCPUs (Intel Xeon).", "HSE06 single point with band energies (20 atoms, 32 k-points, bands at 2 k-points): 69 s on 32 vCPUs (Intel Xeon).", "r²SCAN+SOC single point with band energies (20 atoms, 32 k-points, with a search for the band edges over many further k-points): 2.4 min on 16 vCPUs (Intel Xeon).", "r²SCAN+SOC single point with independent-particle optics (20 atoms, 75 k-points, 4,800-point k-mesh for the optics, 246 empty bands): 69 min on 32 vCPUs (Intel Xeon).", "r²SCAN single point with independent-particle optics (20 atoms, 75 k-points, 4,800-point k-mesh for the optics, 123 empty bands): 4.7 min on 16 vCPUs (Intel Xeon).", "r²SCAN single point with independent-particle optics (20 atoms, 75 k-points, 123 empty bands, k·p interpolation between the k-points): 8.4 min on 4 vCPUs (Intel Xeon).", "Together these used 40 vCPU-hours."]}}